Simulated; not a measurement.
{"formula": "La8CoIrAu2", "space_group": "P2/m", "property": "Bader charges", "method": {"name": "r²SCAN, with Bader's analysis of the density", "program": "our DFT code", "known_error": "In our tests on over 100 crystals, our DFT code's and VASP's mean charges of an element differed by 0.01 e in the median, and by about 0.3 e at most, in perchlorates, where our DFT code's match a calculation with all the electrons."}, "notes": ["Sites are numbered by element in the order of the structure's list, and are given only where an element's atoms differ by 0.05 e or more.", "A Bader charge is not an oxidation state: in a salt it's usually smaller, and in an alloy it also counts how the atoms share the space.", "Our own script averages the atoms' charges, and gives any maximum of the density on a bond between two like atoms of a non-metal or metalloid to those atoms.", "Electrons between the atoms, as in an electride, count as an atom's unless the density has a maximum there.", "The values leave out spin–orbit coupling.", "The remaining notes are on the crystal's structure and ground state.", "r²SCAN puts the magnetic metals Cr, Fe and Co too low in energy beside many of their compounds, so one that has been made can seem unstable, most of all where that element is among its competing phases."], "caution": "The crystal's structure or ground state is in some doubt; see the notes after the results.", "structure": {"cell": {"a": 5.686, "b": 9.525, "c": 7.821, "beta": 116}, "sites": [["La", "2m", 0.2046, 0, 0.7775], ["La", "2n", 0.233, 0.5, 0.763], ["La", "4o", 0.2875, 0.2482, 0.2276], ["Co", "1a", 0, 0, 0], ["Ir", "1b", 0, 0.5, 0], ["Au", "2k", 0, 0.249, 0.5]], "relaxed_in": "r²SCAN", "starting_structure": "a calculated one from the Alexandria database"}, "values": {"mean_charges_e": {"La": 1.03, "Co": -1.83, "Ir": -2.3, "Au": -2.04}, "charges_of_unlike_sites_e": {"La1": 0.87, "La2": 1.07, "La3": 1.08}, "mean_basin_volumes_Å3": {"La": 29.3, "Co": 28.4, "Ir": 36.5, "Au": 40.7}}, "ground_state": {"method": "r²SCAN", "program": "our DFT code", "energy_above_hull_meV_per_atom": 91, "magnetic_order": "none"}, "notes_on_the_results": {"notes": ["The remaining notes are on the crystal's structure and ground state.", "The crystal's relaxation moved far from the starting structure."]}, "run_times": {"this_property": ["Our DFT code, r²SCAN single point with Bader charges (12 atoms, 240 k-points): 18 s on 16 vCPUs (AMD EPYC)."]}}